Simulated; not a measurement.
{"formula": "SrRuVO6", "space_group": "P3", "property": "orbital make-up of the electronic states", "method": {"name": "r²SCAN, with Löwdin's projections of the states", "program": "our DFT code", "known_error": "In our tests on 61 crystals, our DFT code and VASP agreed within 0.05 eV on a centre and 1 point on a share nine times in ten, but another choice of orbitals often changes a share by 10 to 60% of itself, and typically moves a centre by 0.1 eV, or by 0.3 for an early metal's d and 0.7 for a metal's p."}, "notes": ["Our DFT code projects the states on free atoms' orbitals, made orthogonal by Löwdin's method, and our own script averages over energy, so counts and shares are approximate.", "A shell's centre is the mean energy of the middle 80% of its filled states, over all its element's atoms, and its marks are the means around their 10% and 90% points. Its count includes its share of the bonds, so a formally empty shell has one too.", "What a shell has below the lowest energy that is counted, as in the 2s bands of N, O and F, is left out, so its count can be short.", "Energies are from the valence-band top, and states are counted down to −12 eV. A shell may have gaps between its marks, so its centre is a mean and needn't be a level. Weight in a distant band can pull a mark far out, and the centre too.", "The shares of the highest filled and the lowest empty state are means over any states that are degenerate with them. Those within 0.3 eV can differ, since a flatter band nearby can outweigh that state.", "The rest of the states lies in shells that aren't named, such as most elements' outer s, or in no orbital, as between the atoms. Most metals' empty p shells aren't projected on, so their neighbours' counts and shares take in part of that weight.", "The empty d shell of Sr is projected on for the shares, and not for the counts.", "The d shell of Sr is wide enough to take in part of the neighbours' states, so its weight in the filled states can be too high.", "The remaining notes are on the crystal's structure and ground state.", "A non-collinear magnetic order, of which none was calculated, may be lower.", "r²SCAN can choose the wrong magnetic order, or give one to a crystal that really has none."], "caution": "The crystal's structure or ground state is in some doubt; see the notes after the results.", "values": {"filled_shells": {"Ru 4d": {"electrons_per_atom": 5.5, "centre_eV": -4.23, "lower_mark_eV": -6.1, "upper_mark_eV": -0.3}, "V 3d": {"electrons_per_atom": 2.8, "centre_eV": -4.27, "lower_mark_eV": -5.9, "upper_mark_eV": -1.9}, "O 2p": {"electrons_per_atom": 4.8, "centre_eV": -3.21, "lower_mark_eV": -5.7, "upper_mark_eV": -1.2}}, "shares_within_0.3_eV_of_the_valence_band_top_percent": {"O 2p": 54, "Ru 4d": 39, "V 3d": 4, "Sr 4d": 1, "the rest": 2}, "shares_within_0.3_eV_of_the_conduction_band_bottom_percent": {"Ru 4d": 46, "O 2p": 26, "V 3d": 25, "Sr 4d": 1, "the rest": 2}, "shares_of_the_highest_filled_state_percent": {"O 2p": 57, "Ru 4d": 38, "V 3d": 2, "Sr 4d": 1, "the rest": 2}, "shares_of_the_lowest_empty_state_percent": {"Ru 4d": 47, "V 3d": 27, "O 2p": 23, "Sr 4d": 1, "the rest": 2}}, "structure": {"cell": {"a": 5.094, "c": 5.345}, "sites": [["Sr", "1a", 0, 0, 0], ["Ru", "1b", "1/3", "2/3", 0.4649], ["V", "1c", "2/3", "1/3", 0.528], ["O", "3d", 0.3787, 0.3682, 0.6847], ["O", "3d", 0.3909, 0.0095, 0.2877]], "relaxed_in": "r²SCAN", "starting_structure": "a calculated one from the Alexandria database"}, "ground_state": {"method": "r²SCAN", "program": "our DFT code", "energy_above_hull_meV_per_atom": 63, "magnetic_order": "antiferromagnetic"}, "notes_on_the_results": {"notes": ["The remaining notes are on the crystal's structure and ground state.", "Without a U, the gap in r²SCAN of a compound with moments on an open d shell can be several times too narrow.", "The ground state leaves out spin–orbit coupling, which is strong on Ru, and can change or remove the moments, and with them the order and any gap."]}, "run_times": {"this_property": ["Our DFT code, r²SCAN single point with density of states, 2 runs (36 atoms, 48 k-points, 384-point k-mesh for the density of states, spin-polarised): 18 to 20 min each on 16 vCPUs (AMD EPYC).", "Of these, the runs added for the analysis of the shells (methods run: r²SCAN) used 5.4 vCPU-hours.", "Of these, the runs added for the analysis of the band edges (methods run: r²SCAN) used 4.9 vCPU-hours.", "A calculation may also rest on runs that weren't added for it."]}}